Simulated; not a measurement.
{"formula": "Cs4Ge(P2S6)2", "space_group": "C2/c", "property": "relaxed structure and formation energy", "method": {"name": "r²SCAN+rVV10", "program": "dft"}, "notes": ["A learned potential took the relaxation's first steps, and DFT finished it. No distortion of lower symmetry was looked for, except any that an order of spins or orbitals brings, so the crystal may be unstable against one.", "The hull is built from a list of measured and predicted phases of these elements, in the same method. Most of those were relaxed by a learned potential and then loosely by DFT, which in a few left the potential's cell as it was.", "A label such as Cs1 counts that element's sites, in the structure's order.", "Our list of phases has no other structure of this formula, so none was compared.", "The gap in r²SCAN+rVV10 is typically 20 to 30% too narrow, by our tests."], "structure": {"cell": {"a": 12.556, "b": 8.243, "c": 24.201, "beta": 101.78}, "sites": [["Cs", "8f", 0.0923, 0.0553, 0.1881], ["Cs", "8f", 0.1907, 0.4873, 0.551], ["Ge", "4e", 0, 0.5008, 0.25], ["P", "8f", 0.0839, 0.3156, 0.869], ["P", "8f", 0.1449, 0.4282, 0.3854], ["S", "8f", 0.0471, 0.2952, 0.4211], ["S", "8f", 0.0576, 0.2259, 0.9401], ["S", "8f", 0.0708, 0.3709, 0.6851], ["S", "8f", 0.1382, 0.3514, 0.2976], ["S", "8f", 0.1746, 0.1934, 0.8249], ["S", "8f", 0.201, 0.0593, 0.5766]], "relaxed_in": "r²SCAN+rVV10", "before_relaxation": {"source": "a calculated one from the Materials Project", "space_group": "C2/c", "cell": {"a": 12.883, "b": 8.449, "c": 24.57, "beta": 102.3}, "sites": [["Cs", "8f", 0.0941, 0.0557, 0.1868], ["Cs", "8f", 0.1915, 0.4859, 0.5501], ["Ge", "4e", 0, 0.5054, 0.25], ["P", "8f", 0.0841, 0.3167, 0.8683], ["P", "8f", 0.1422, 0.4317, 0.3838], ["S", "8f", 0.0458, 0.3052, 0.4185], ["S", "8f", 0.0567, 0.23, 0.9378], ["S", "8f", 0.0665, 0.3665, 0.686], ["S", "8f", 0.1342, 0.3581, 0.2972], ["S", "8f", 0.1743, 0.1979, 0.8266], ["S", "8f", 0.2071, 0.0624, 0.5787]]}}, "values": {"formation_energy_eV_per_atom": -0.842, "energy_above_hull_meV_per_atom": 0, "cohesive_energy_eV_per_atom": 3.62, "band_gap_eV": 2.45, "gap_is_direct": false, "least_direct_gap_eV": 2.47, "density_g_per_cm3": 3.01, "volume_Å3_per_atom": 29.19, "magnetic_order": "none", "dimensions_of_bonding": 3, "is_polar": false, "nearest_neighbours_Å": {"P–S": 1.96, "Ge–S": 2.22, "Cs–S": 3.4}, "neighbours": {"Cs1": "9 S at 3.40 to 3.89 Å [1 more S at 4.02 Å]", "Cs2": "10 S at 3.56 to 3.98 Å [2 more S at 4.75 to 4.76 Å]", "Ge": "4 S (2 at 2.22 and 2 at 2.24 Å) [GeS₄ tetrahedron, angles 104 to 123°]", "P1 and P2": "3 S at 1.96 to 2.20 Å and 1 P at 2.25 Å", "S1 and S5": "1 P at 1.97 to 1.99 Å and 4 Cs at 3.47 to 3.98 Å", "S2 and S6": "1 P at 1.96 to 1.97 Å and 3 Cs at 3.40 to 3.83 Å", "S3": "1 P at 2.16 Å, 1 Ge at 2.22 Å (P–S–Ge 95°) and 2 Cs at 3.52 and 3.96 Å", "S4": "1 P at 2.20 Å, 1 Ge at 2.24 Å (P–S–Ge 102°) and 3 Cs (1 at 3.56, 1 at 3.73 and 1 at 3.85 Å)"}, "shortest_distances_of_other_pairs_Å": {"Cs–P": 3.86}, "lowest_mixture_of_other_formulas": [{"formula": "Cs2P2S6", "space_group": "Immm", "share_of_atoms": 0.762, "formation_energy_eV_per_atom": -0.851, "structure_is_from": "the Materials Project"}, {"formula": "Cs2Ge2S5", "space_group": "C2/c", "share_of_atoms": 0.171, "formation_energy_eV_per_atom": -0.951, "structure_is_from": "the Materials Project"}, {"formula": "P", "share_of_atoms": 0.038}, {"formula": "GeS2", "space_group": "I-42d", "share_of_atoms": 0.029, "formation_energy_eV_per_atom": -0.399, "structure_is_from": "the Materials Project"}], "energy_above_that_mixture_meV_per_atom": -19}, "measured": ["Measured on Cs4GeP4S12 (monoclinic): band gap 3.1 eV.", "Measured on Cs4GeP4S12 (monoclinic): density 2.969 g/cm³ (calculated from X-ray cell).", "Measured: volume 29.64 Å³/atom (293 K, diffraction)."], "notes_on_the_results": {"notes": ["Through its 4 S, Ge shares corners with 4 P. Through its 3 S, each P shares a corner with 1 Ge. That count leaves out Cs.", "The formation energy is relative to bcc Cs, diamond Ge, black P (measured enthalpies usually start from red P or else from white P, which lies higher) and orthorhombic S₈.", "The relaxed crystal is itself among the listed phases, one from the Materials Project, and the Materials Project or the COD lists a sample in its space group.", "No moments survive from a start with parallel spins.", "The band gap is indirect, from a point near k = (0.5, 0.01, −0.56) to Γ. At their nearest, the two edges' k-points lie 0.27 Å⁻¹ apart. The least direct gap lies at Γ. Here k is in the reciprocal axes of the conventional cell."], "on_the_method": {"known_error": "On compounds with a large volume per atom in our tests, it missed measured formation enthalpies by 0.06 eV per atom and volumes by 1.7% on average. Its competing phases and elements may have used any of our builds. Put on one zero, their energies agreed within 0.13 meV per atom in nine of ten, but about one magnetic run in fifty ended in another state."}}, "run_times": {"relaxation_and_ground_state": ["The learned potential PET-MAD, first guess at the structure, which DFT may not use (42 atoms): 15 s on 4 vCPUs (AMD EPYC).", "r²SCAN+rVV10 single point, 2 runs (42 atoms): 13 s (9 k-points, spin-polarised) and 18 s (36 k-points) on 16 vCPUs (AMD EPYC).", "r²SCAN+rVV10 relaxation (42 atoms, 9 k-points, 8 steps): 22 s on 16 vCPUs (AMD EPYC).", "r²SCAN+rVV10 single point with band energies, 3 runs (42 atoms, 9 k-points): from 16 s (bands at 17 k-points) to 26 s (bands at 41 k-points) on 16 vCPUs (AMD EPYC), summing to 66 s.", "Together these used 33 vCPU-minutes."]}}